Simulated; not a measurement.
{"formula": "Rb2V4O9", "space_group": "P4_2/m", "property": "altermagnetism and spin splitting", "method": {"name": "r²SCAN+U (U = 1 eV on V)", "program": "dft", "known_error": "Its classing of a given order agreed with a second analysis for all 137 antiferromagnets in our tests, so it is as sure as the calculated order and structure."}, "notes": ["These values belong to the calculated collinear order, which may well not be the real one, and another order would have others.", "In the calculated order, spins are opposed in all of the V–V pairs at 2.91 Å and in none at 2.99 Å. The real crystal's pattern can be another.", "The remaining notes are on the crystal's structure and ground state.", "r²SCAN+U can choose the wrong magnetic order, or give one to a crystal that really has none.", "A U can give moments to a compound with one d electron that really has none, as it does the metal SrVO₃, and VO₂, whose ions really pair."], "caution": "The crystal's structure or ground state is in some doubt; see the notes after the results.", "structure": {"cell": {"a": 5.657, "c": 14.894}, "sites": [["Rb", "4j", 0.2465, 0.2692, 0], ["V", "8k", 0.1457, 0.2881, 0.3008], ["O", "2e", 0, 0, 0.25], ["O", "8k", 0.1878, 0.6231, 0.2869], ["O", "8k", 0.2275, 0.7749, 0.0967]], "relaxed_in": "r²SCAN+U (U = 1 eV on V)", "starting_structure": "a calculated one from the Materials Project"}, "values": {"is_altermagnet": false, "largest_spin_moment_within_a_sphere_μB": 0.68, "best_other_order_less_best_altermagnet_meV_per_magnetic_atom": -2.2}, "ground_state": {"method": "r²SCAN+U", "program": "dft", "energy_above_hull_meV_per_atom": 0, "magnetic_order": "antiferromagnetic", "kind_of_order_is_decided_in_this_method": false}, "notes_on_the_results": {"notes": ["It isn't an altermagnet, since a translation takes one spin's atoms to the other's, which makes the two spins' bands the same at every k-point. Of the orders that were searched, the best altermagnet lies 2.2 meV per V higher. That compares the best order of each sort on the structure and k-points of the search's rougher runs, and so leaves out what each gains by relaxing.", "The remaining notes are on the crystal's structure and ground state.", "The magnetic order is undecided, since the lowest states are too close to rank with confidence."]}}